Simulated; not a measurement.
{"material": "Re on diamond(111)", "family": "contacts to diamond", "design": {"semiconductor": "diamond", "face": "(111)", "contact": "Re", "termination": null}, "name": "Re on diamond(111)", "semiconductor": "diamond", "semiconductor_face": "(111)", "contact": "Re", "contact_structure": "hcp", "contact_space_group": "P6_3/mmc", "spin": "none, so any magnetic order is left out", "terminating_element": null, "segregated_element": null, "method": "Periodic cells of alternating semiconductor and contact, each with two interfaces and its own orientation of the contact, which takes the strain. The learned potential PET-MAD chose each cell's endings and arrangement. Our DFT code then relaxed all but the semiconductor's middle in r²SCAN (PAW, 480 eV). A barrier joins r²SCAN's Fermi level to the bulk's HSE06 band edges through the electrostatic potential in that middle, with spin–orbit coupling in the valence edge. It and the interface energy are means of the cell's two interfaces. The interface energy is against the bulk semiconductor and the strained contact, whose strain energy is the learned potential's, at the chemical potentials given, which are in the middle of any range that is left free, and against the pure element for any added atoms. That with no reservoir has each cell at the potentials that favour it least, of those that the two crystals allow. A relaxation has settled once its forces are under 0.12 eV/Å and the next step promises under 0.03 eV, or once they are under 0.35 eV/Å and two steps have gained under 0.03 eV.", "check_against_measurements": {"summary": "This method failed its comparison with measurements on such contacts. Against published hole barriers of 38 contacts on bare or terminated diamond, it was 0.62 eV off (root mean square), and 0.31 eV too high on average. The difference between two contacts or terminations was 0.66 eV off, which ties with the 0.67 eV of predicting none. Compounds and interface energies are unchecked. That comparison came before terminated faces were made to keep their order, and a rerun of most of those cases was no better. The calculated gap is 5.30 eV, against a measured 5.47 (as quoted by Baumann and Nemanich, Journal of Applied Physics 83, 2072, 1998). So these values are this method's, and aren't known to be a real contact's.", "properties": {}}, "notes": ["every interface is clean and at 0 K; the search lets the outer 3 to 4 Å of each crystal mix, which for a reactive metal can take up most or all of the contact, as that may be only 11 Å thick", "the search is short and can miss the lowest arrangement, and the barriers have no image lowering or band bending", "the k-mesh is shifted to leave out the zone's centre, so states at a band's very edge aren't sampled; a negative barrier means that the Fermi level lies in the band, and its size is rough", "VASP supplied the band edges' small steps from the k-mesh to the true extrema, and the spin–orbit shift"], "electron_barrier_eV": 4.52, "hole_barrier_eV": 0.77, "hse06_band_gap_eV": 5.3, "interface_energy_J_per_m2": 3.71, "interface_energy_with_no_reservoir_J_per_m2": 3.71, "values_are": "means over the cells", "cells_without_a_result": 0, "barrier_standard_error_eV": 0.1, "barrier_standard_error_is": "from the 0.14 eV by which such a contact's cells usually scatter", "chemical_potentials_against_the_elements_eV": {"C": 0.0, "Re": 0.0}, "cells": [{"contact_face": "(0001)", "contact_strains_percent": [3.5, 3.5], "area_angstrom2": 49.4, "formula": "C155Re49", "electron_barrier_eV": 4.53, "hole_barrier_eV": 0.76, "interface_energy_J_per_m2": 3.74, "rough_electron_barriers_at_the_semiconductors_upper_and_lower_faces_from_the_field_in_its_middle_eV": [4.69, 4.38], "k_mesh": [4, 4, 1], "largest_force_eV_per_angstrom": 0.304, "relaxation_settled": true, "thickest_mixed_layer_angstrom": 0.0, "contact_atoms": 49, "contact_atoms_over_3.6_angstrom_from_the_semiconductors": 29, "structure_from_the_learned_potential": {"lattice_angstrom": [[7.553, 0.0, 0.0], [-3.777, 6.541, 0.0], [-0.556, -0.47, 33.28]], "species": ["Re", "Re", "Re", "Re", "Re", "Re", "Re", "Re", "Re", "Re", "Re", "Re", "Re", "Re", "C", "C", "C", "C", "C", "C", "C", "C", "C", "C", "C", "C", "C", "C", "C", "C", "C", "C", "C", "C", "C", "C", "C", "C", "C", "C", "C", "C", "C", "C", "C", "C", "C", "C", "C", "C", "C", "C", "C", "C", "C", "C", "C", "C", "C", "C", "C", "C", "C", "C", "C", "C", "C", "C", "C", "C", "C", "C", "C", "C", "C", "C", "C", "C", "C", "C", "C", "C", "C", "C", "C", "C", "C", "C", "C", "C", "C", "C", "C", "C", "C", "C", "C", "C", "C", "C", "C", "C", "C", "C", "C", "C", "C", "C", "C", "C", "C", "C", "C", "C", "C", "C", "C", "C", "C", "C", "C", "C", "C", "C", "C", "C", "C", "C", "C", "C", "C", "C", "C", "C", "C", "C", "C", "C", "C", "C", "C", "C", "C", "C", "C", "C", "C", "C", "C", "C", "C", "C", "C", "C", "C", "C", "C", "C", "C", "C", "C", "C", "C", "C", "C", "C", "C", "C", "C", "Re", "Re", "Re", "Re", "Re", "Re", "Re", "Re", "Re", "Re", "Re", "Re", "Re", "Re", "Re", "Re", "Re", "Re", "Re", "Re", "Re", "Re", "Re", "Re", "Re", "Re", "Re", "Re", "Re", "Re", "Re", "Re", "Re", "Re", "Re"], "cartesian_positions_angstrom": [[3.773, 3.628, -13.395], [3.197, 0.826, -13.38], [-1.061, 4.535, -13.38], [1.632, 5.53, -13.379], [-3.258, 6.512, -13.375], [1.018, 2.643, -13.373], [6.007, 1.739, -13.378], [2.13, 3.748, -11.293], [-2.848, 4.997, -11.292], [4.5, 2.149, -11.292], [-0.0, 5.812, -11.252], [-0.467, 2.941, -10.948], [1.523, 1.11, -10.95], [6.498, 0.305, -10.946], [1.675, 5.246, -9.916], [3.431, 1.009, -9.914], [-1.328, 4.645, -9.914], [2.772, 2.402, -9.9], [3.212, 5.12, -9.898], [5.346, 3.378, -9.894], [1.265, 0.731, -8.536], [0.004, 2.906, -8.534], [6.3, 0.722, -8.538], [1.304, 5.118, -8.463], [3.733, 0.746, -8.464], [-1.253, 5.046, -8.466], [5.08, 2.995, -8.448], [3.682, 5.081, -8.453], [2.573, 2.818, -8.452], [0.003, 1.452, -8.065], [-2.544, 5.815, -8.041], [5.05, 1.474, -8.048], [1.281, 3.614, -8.043], [0.005, 5.814, -8.004], [3.775, 3.633, -7.942], [2.507, 5.852, -7.887], [-1.217, 3.634, -7.898], [2.497, 1.417, -7.878], [1.27, 3.628, -6.446], [-0.005, 1.46, -6.442], [-2.532, 5.819, -6.441], [5.036, 1.468, -6.449], [-0.002, 5.814, -6.435], [3.777, 3.637, -6.41], [2.509, 5.831, -6.389], [-1.238, 3.638, -6.4], [2.501, 1.441, -6.377], [-0.004, 0.013, -5.914], [2.516, 4.36, -5.902], [0.018, 4.361, -5.915], [6.293, 2.185, -5.919], [5.026, 0.015, -5.914], [1.246, 2.184, -5.908], [5.039, 4.365, -5.916], [-1.266, 6.529, -5.904], [3.776, 2.181, -5.903], [0.014, 4.363, -4.376], [2.513, 4.364, -4.363], [-0.003, 0.006, -4.368], [-1.253, 2.183, -4.375], [3.78, 2.182, -4.362], [5.031, 0.007, -4.371], [5.041, 4.364, -4.375], [1.253, 2.183, -4.365], [-1.266, 6.53, -4.361], [5.041, 2.908, -3.854], [3.782, 5.087, -3.856], [6.29, 0.737, -3.854], [0.001, 2.912, -3.853], [-1.25, 5.08, -3.851], [1.254, 0.728, -3.852], [2.516, 2.909, -3.854], [1.256, 5.094, -3.851], [3.774, 0.725, -3.853], [5.036, 2.907, -2.313], [3.777, 5.088, -2.313], [6.294, 0.727, -2.313], [0.0, 2.907, -2.313], [-1.259, 5.088, -2.313], [1.259, 0.727, -2.313], [2.518, 2.907, -2.313], [1.259, 5.088, -2.313], [3.777, 0.727, -2.313], [-1.259, 3.634, -1.799], [-2.518, 5.814, -1.799], [0.0, 1.454, -1.799], [1.259, 3.634, -1.799], [0.0, 5.814, -1.799], [2.518, 1.454, -1.799], [3.777, 3.634, -1.799], [2.518, 5.814, -1.799], [5.036, 1.454, -1.799], [-1.259, 3.634, -0.257], [-2.518, 5.814, -0.257], [0.0, 1.454, -0.257], [1.259, 3.634, -0.257], [0.0, 5.814, -0.257], [2.518, 1.454, -0.257], [3.777, 3.634, -0.257], [2.518, 5.814, -0.257], [5.036, 1.454, -0.257], [0.0, 4.361, 0.257], [-1.259, 6.541, 0.257], [1.259, 2.18, 0.257], [2.518, 4.361, 0.257], [1.259, 6.541, 0.257], [3.777, 2.18, 0.257], [5.036, 4.361, 0.257], [0.0, 0.0, 0.257], [-1.259, 2.18, 0.257], [0.0, 4.361, 1.799], [-1.259, 6.541, 1.799], [1.259, 2.18, 1.799], [2.518, 4.361, 1.799], [1.259, 6.541, 1.799], [3.777, 2.18, 1.799], [5.036, 4.361, 1.799], [0.0, 0.0, 1.799], [-1.259, 2.18, 1.799], [1.259, 5.088, 2.313], [3.777, 0.727, 2.313], [2.518, 2.907, 2.313], [3.777, 5.088, 2.313], [6.294, 0.727, 2.313], [5.036, 2.907, 2.313], [-1.259, 5.088, 2.313], [1.259, 0.727, 2.313], [0.0, 2.907, 2.313], [1.25, 5.086, 3.835], [3.771, 0.732, 3.881], [2.52, 2.909, 3.847], [3.776, 5.083, 3.849], [6.29, 0.732, 3.841], [5.028, 2.902, 3.865], [-1.253, 5.08, 3.865], [1.252, 0.725, 3.862], [-0.009, 2.913, 3.857], [2.505, 5.823, 4.313], [1.267, 3.638, 4.348], [-2.508, 5.804, 4.36], [3.779, 3.626, 4.379], [2.502, 1.466, 4.374], [-0.013, 1.453, 4.366], [-1.272, 3.628, 4.382], [0.006, 5.815, 4.383], [5.034, 1.451, 4.382], [2.499, 5.831, 5.801], [1.263, 3.654, 5.857], [-2.515, 5.796, 5.911], [2.498, 1.468, 5.935], [-0.04, 1.443, 5.927], [3.789, 3.618, 5.955], [-1.279, 3.62, 5.955], [0.02, 5.811, 5.978], [5.014, 1.448, 5.998], [2.537, 4.419, 6.345], [3.759, 6.486, 6.364], [1.205, 2.214, 6.397], [0.022, 4.316, 6.418], [2.508, 0.02, 6.432], [1.288, 6.532, 6.454], [-2.521, 4.36, 6.464], [6.264, 2.174, 6.474], [3.74, 2.16, 6.496], [2.746, 4.81, 7.775], [3.614, 6.07, 7.795], [0.15, 3.841, 7.853], [0.841, 2.494, 7.853], [2.558, 0.225, 7.912], [-1.173, 2.507, 8.825], [3.761, 1.624, 8.827], [4.486, 4.307, 8.839], [1.897, 6.476, 8.887], [1.008, 0.712, 9.123], [-0.589, 5.286, 9.13], [1.85, 3.717, 9.213], [5.388, 1.322, 11.171], [-1.682, 4.062, 11.182], [3.741, 5.931, 11.184], [3.31, 3.097, 11.202], [1.056, 5.126, 11.233], [2.684, 0.403, 11.238], [0.474, 2.263, 11.262], [2.147, 6.303, 13.371], [1.034, 0.659, 13.327], [-1.113, 2.534, 13.394], [4.302, 4.412, 13.376], [3.754, 1.603, 13.404], [1.624, 3.481, 13.358], [-0.577, 5.338, 13.371], [5.374, 1.292, 15.567], [0.53, 2.233, 15.533], [-1.646, 4.11, 15.563], [3.759, 5.966, 15.557], [3.215, 3.164, 15.579], [1.048, 5.027, 15.544], [2.676, 0.354, 15.55], [2.126, 6.269, 17.711], [1.065, 0.662, 17.711], [-1.088, 2.549, 17.709], [4.299, 4.432, 17.763], [3.772, 1.586, 17.758], [1.575, 3.464, 17.759], [-0.556, 5.342, 17.785]]}, "structure_relaxed_in_r2scan": {"lattice_angstrom": [[7.553, 0.0, 0.0], [-3.777, 6.541, 0.0], [-0.539, -0.464, 33.272]], "species": ["Re", "Re", "Re", "Re", "Re", "Re", "Re", "Re", "Re", "Re", "Re", "Re", "Re", "Re", "C", "C", "C", "C", "C", "C", "C", "C", "C", "C", "C", "C", "C", "C", "C", "C", "C", "C", "C", "C", "C", "C", "C", "C", "C", "C", "C", "C", "C", "C", "C", "C", "C", "C", "C", "C", "C", "C", "C", "C", "C", "C", "C", "C", "C", "C", "C", "C", "C", "C", "C", "C", "C", "C", "C", "C", "C", "C", "C", "C", "C", "C", "C", "C", "C", "C", "C", "C", "C", "C", "C", "C", "C", "C", "C", "C", "C", "C", "C", "C", "C", "C", "C", "C", "C", "C", "C", "C", "C", "C", "C", "C", "C", "C", "C", "C", "C", "C", "C", "C", "C", "C", "C", "C", "C", "C", "C", "C", "C", "C", "C", "C", "C", "C", "C", "C", "C", "C", "C", "C", "C", "C", "C", "C", "C", "C", "C", "C", "C", "C", "C", "C", "C", "C", "C", "C", "C", "C", "C", "C", "C", "C", "C", "C", "C", "C", "C", "C", "C", "C", "C", "C", "C", "C", "C", "Re", "Re", "Re", "Re", "Re", "Re", "Re", "Re", "Re", "Re", "Re", "Re", "Re", "Re", "Re", "Re", "Re", "Re", "Re", "Re", "Re", "Re", "Re", "Re", "Re", "Re", "Re", "Re", "Re", "Re", "Re", "Re", "Re", "Re", "Re"], "cartesian_positions_angstrom": [[3.756, 3.62, -13.414], [3.176, 0.817, -13.351], [-1.051, 4.509, -13.359], [1.656, 5.547, -13.348], [-3.181, 6.504, -13.375], [1.0, 2.672, -13.367], [5.977, 1.681, -13.373], [2.147, 3.716, -11.302], [-2.902, 4.985, -11.305], [4.505, 2.192, -11.312], [-0.005, 5.81, -11.245], [-0.476, 2.934, -10.954], [1.524, 1.124, -10.956], [6.506, 0.299, -10.961], [1.654, 5.226, -9.94], [3.452, 1.01, -9.938], [-1.349, 4.667, -9.939], [2.773, 2.397, -9.904], [3.194, 5.116, -9.91], [5.343, 3.383, -9.908], [1.254, 0.732, -8.526], [-0.006, 2.909, -8.526], [6.296, 0.725, -8.524], [1.284, 5.105, -8.47], [3.743, 0.741, -8.467], [-1.262, 5.056, -8.471], [5.071, 2.985, -8.46], [3.687, 5.083, -8.463], [2.562, 2.835, -8.457], [-0.003, 1.458, -8.055], [-2.547, 5.82, -8.043], [5.048, 1.474, -8.041], [1.264, 3.61, -8.038], [-0.003, 5.812, -8.007], [3.774, 3.635, -7.953], [2.499, 5.846, -7.899], [-1.226, 3.635, -7.9], [2.493, 1.424, -7.895], [1.265, 3.625, -6.445], [-0.002, 1.453, -6.442], [-2.53, 5.814, -6.447], [5.042, 1.467, -6.445], [-0.001, 5.813, -6.44], [3.776, 3.634, -6.413], [2.51, 5.828, -6.397], [-1.242, 3.634, -6.399], [2.504, 1.444, -6.394], [-0.004, 0.006, -5.917], [2.513, 4.361, -5.908], [0.011, 4.361, -5.912], [6.302, 2.183, -5.917], [5.028, 0.01, -5.914], [1.25, 2.177, -5.916], [5.039, 4.363, -5.912], [-1.265, 6.534, -5.915], [3.775, 2.176, -5.91], [0.01, 4.368, -4.368], [2.514, 4.357, -4.365], [0.002, 0.003, -4.371], [-1.255, 2.177, -4.373], [3.78, 2.18, -4.368], [5.024, 0.008, -4.368], [5.035, 4.366, -4.369], [1.254, 2.186, -4.372], [-1.259, 6.53, -4.369], [5.04, 2.908, -3.858], [3.775, 5.089, -3.856], [6.292, 0.728, -3.857], [0.001, 2.911, -3.857], [-1.258, 5.084, -3.851], [1.259, 0.73, -3.86], [2.516, 2.904, -3.854], [1.262, 5.093, -3.852], [3.77, 0.73, -3.85], [5.036, 2.907, -2.313], [3.777, 5.088, -2.313], [6.294, 0.727, -2.313], [0.0, 2.907, -2.313], [-1.259, 5.088, -2.313], [1.259, 0.727, -2.313], [2.518, 2.907, -2.313], [1.259, 5.088, -2.313], [3.777, 0.727, -2.313], [-1.259, 3.634, -1.799], [-2.518, 5.814, -1.799], [0.0, 1.454, -1.799], [1.259, 3.634, -1.799], [0.0, 5.814, -1.799], [2.518, 1.454, -1.799], [3.777, 3.634, -1.799], [2.518, 5.814, -1.799], [5.036, 1.454, -1.799], [-1.259, 3.634, -0.257], [-2.518, 5.814, -0.257], [0.0, 1.454, -0.257], [1.259, 3.634, -0.257], [0.0, 5.814, -0.257], [2.518, 1.454, -0.257], [3.777, 3.634, -0.257], [2.518, 5.814, -0.257], [5.036, 1.454, -0.257], [0.0, 4.361, 0.257], [-1.259, 6.541, 0.257], [1.259, 2.18, 0.257], [2.518, 4.361, 0.257], [1.259, 6.541, 0.257], [3.777, 2.18, 0.257], [5.036, 4.361, 0.257], [0.0, 0.0, 0.257], [-1.259, 2.18, 0.257], [0.0, 4.361, 1.799], [-1.259, 6.541, 1.799], [1.259, 2.18, 1.799], [2.518, 4.361, 1.799], [1.259, 6.541, 1.799], [3.777, 2.18, 1.799], [5.036, 4.361, 1.799], [0.0, 0.0, 1.799], [-1.259, 2.18, 1.799], [1.259, 5.088, 2.313], [3.777, 0.727, 2.313], [2.518, 2.907, 2.313], [3.777, 5.088, 2.313], [6.294, 0.727, 2.313], [5.036, 2.907, 2.313], [-1.259, 5.088, 2.313], [1.259, 0.727, 2.313], [0.0, 2.907, 2.313], [1.258, 5.092, 3.843], [3.767, 0.728, 3.874], [2.521, 2.907, 3.853], [3.78, 5.084, 3.85], [6.286, 0.738, 3.848], [5.036, 2.9, 3.866], [-1.252, 5.084, 3.869], [1.256, 0.724, 3.863], [-0.004, 2.905, 3.855], [2.513, 5.828, 4.322], [1.264, 3.636, 4.342], [-2.51, 5.808, 4.365], [3.783, 3.626, 4.373], [2.503, 1.459, 4.378], [-0.01, 1.452, 4.366], [-1.262, 3.628, 4.376], [0.003, 5.815, 4.394], [5.023, 1.452, 4.386], [2.506, 5.835, 5.813], [1.273, 3.649, 5.852], [-2.506, 5.79, 5.917], [2.501, 1.464, 5.942], [-0.032, 1.45, 5.924], [3.787, 3.619, 5.947], [-1.271, 3.615, 5.945], [0.02, 5.807, 5.986], [5.016, 1.451, 5.992], [2.54, 4.413, 6.347], [3.772, 6.501, 6.363], [1.218, 2.208, 6.392], [0.021, 4.312, 6.413], [2.509, 0.01, 6.442], [1.286, 6.537, 6.444], [-2.516, 4.348, 6.456], [6.267, 2.177, 6.471], [3.742, 2.16, 6.493], [2.784, 4.817, 7.788], [3.62, 6.1, 7.808], [0.171, 3.834, 7.863], [0.882, 2.495, 7.852], [2.559, 0.215, 7.931], [-1.137, 2.505, 8.824], [3.781, 1.611, 8.844], [4.525, 4.31, 8.807], [1.883, 6.481, 8.879], [0.989, 0.724, 9.134], [-0.553, 5.261, 9.137], [1.913, 3.694, 9.211], [5.477, 1.31, 11.18], [-1.652, 4.068, 11.149], [3.788, 5.9, 11.17], [3.354, 3.073, 11.187], [1.1, 5.117, 11.218], [2.738, 0.414, 11.188], [0.515, 2.297, 11.29], [2.163, 6.314, 13.384], [1.068, 0.662, 13.306], [-1.085, 2.542, 13.424], [4.331, 4.431, 13.392], [3.774, 1.635, 13.408], [1.663, 3.502, 13.352], [-0.548, 5.342, 13.352], [5.414, 1.274, 15.565], [0.577, 2.24, 15.511], [-1.589, 4.112, 15.58], [3.814, 5.972, 15.514], [3.261, 3.142, 15.575], [1.073, 5.018, 15.554], [2.729, 0.347, 15.544], [2.153, 6.269, 17.704], [1.084, 0.677, 17.682], [-1.086, 2.56, 17.689], [4.324, 4.436, 17.748], [3.774, 1.594, 17.745], [1.58, 3.478, 17.737], [-0.537, 5.36, 17.815]]}}, {"contact_face": "(10-11)", "contact_strains_percent": [5.4, -0.5], "area_angstrom2": 43.9, "formula": "C134Re42", "electron_barrier_eV": 4.52, "hole_barrier_eV": 0.78, "interface_energy_J_per_m2": 3.69, "rough_electron_barriers_at_the_semiconductors_upper_and_lower_faces_from_the_field_in_its_middle_eV": [4.4, 4.64], "k_mesh": [4, 4, 1], "largest_force_eV_per_angstrom": 0.324, "relaxation_settled": true, "thickest_mixed_layer_angstrom": 0.0, "contact_atoms": 42, "contact_atoms_over_3.6_angstrom_from_the_semiconductors": 25, "structure_from_the_learned_potential": {"lattice_angstrom": [[-1.259, 6.541, 0.0], [-6.294, -2.18, 0.0], [-0.288, -2.423, 32.001]], "species": ["Re", "Re", "Re", "Re", "Re", "Re", "Re", "Re", "Re", "Re", "Re", "Re", "C", "C", "C", "C", "C", "C", "C", "C", "C", "C", "C", "C", "C", "C", "C", "C", "C", "C", "C", "C", "C", "C", "C", "C", "C", "C", "C", "C", "C", "C", "C", "C", "C", "C", "C", "C", "C", "C", "C", "C", "C", "C", "C", "C", "C", "C", "C", "C", "C", "C", "C", "C", "C", "C", "C", "C", "C", "C", "C", "C", "C", "C", "C", "C", "C", "C", "C", "C", "C", "C", "C", "C", "C", "C", "C", "C", "C", "C", "C", "C", "C", "C", "C", "C", "C", "C", "C", "C", "C", "C", "C", "C", "C", "C", "C", "C", "C", "C", "C", "C", "C", "C", "C", "C", "C", "C", "C", "C", "C", "C", "C", "C", "C", "C", "C", "C", "C", "C", "C", "C", "C", "C", "C", "C", "C", "C", "C", "C", "C", "C", "C", "C", "C", "C", "Re", "Re", "Re", "Re", "Re", "Re", "Re", "Re", "Re", "Re", "Re", "Re", "Re", "Re", "Re", "Re", "Re", "Re", "Re", "Re", "Re", "Re", "Re", "Re", "Re", "Re", "Re", "Re", "Re", "Re"], "cartesian_positions_angstrom": [[-5.486, -1.023, -11.379], [-1.728, 2.582, -11.329], [-4.254, 4.01, -11.314], [-6.642, 2.733, -11.012], [-1.767, -0.129, -10.985], [-4.076, 1.234, -10.936], [-2.395, 4.332, -9.305], [-6.134, 0.7, -9.285], [-6.186, -2.003, -9.124], [-4.651, 3.04, -8.922], [-3.65, -0.721, -8.817], [-2.254, 1.51, -8.612], [-2.847, 5.943, -7.992], [-4.555, 1.235, -7.965], [-1.373, 3.458, -7.894], [-6.109, 3.83, -7.885], [-6.563, -0.6, -7.809], [-2.576, 5.83, -6.464], [-4.933, 1.396, -6.455], [-3.773, -0.744, -6.45], [-1.266, 3.621, -6.424], [-6.286, 3.666, -6.422], [-3.808, 3.604, -6.427], [-2.491, 1.471, -6.394], [-6.326, -0.693, -6.371], [-6.259, 2.168, -5.99], [-2.557, 4.354, -5.968], [-0.024, 0.003, -5.92], [-5.013, -0.02, -5.916], [-3.748, 2.179, -5.911], [-2.54, 0.011, -5.911], [-5.018, 4.364, -5.914], [-1.271, 2.19, -5.829], [-6.274, 2.177, -4.402], [-2.526, 4.372, -4.383], [-1.268, 6.529, -4.372], [-5.032, 0.0, -4.368], [-2.524, 0.003, -4.364], [-3.773, 2.176, -4.36], [-5.032, 4.364, -4.362], [-1.265, 2.187, -4.335], [-5.037, -1.452, -3.86], [-6.294, 0.729, -3.856], [-3.782, 5.093, -3.854], [-3.775, 0.723, -3.849], [-5.028, 2.909, -3.862], [-1.253, 5.076, -3.875], [-1.263, 0.724, -3.849], [-2.524, 2.916, -3.849], [-5.036, -1.454, -2.313], [-6.294, 0.727, -2.313], [-3.777, 5.088, -2.313], [-3.777, 0.727, -2.313], [-5.036, 2.907, -2.313], [-1.259, 5.088, -2.313], [-1.259, 0.727, -2.313], [-2.518, 2.907, -2.313], [-3.777, -0.727, -1.799], [-5.036, 1.454, -1.799], [-2.518, 5.814, -1.799], [-2.518, 1.454, -1.799], [-3.777, 3.634, -1.799], [-6.294, 3.634, -1.799], [-6.294, -0.727, -1.799], [-1.259, 3.634, -1.799], [-3.777, -0.727, -0.257], [-5.036, 1.454, -0.257], [-2.518, 5.814, -0.257], [-2.518, 1.454, -0.257], [-3.777, 3.634, -0.257], [-6.294, 3.634, -0.257], [-6.294, -0.727, -0.257], [-1.259, 3.634, -0.257], [-2.518, 0.0, 0.257], [-3.777, 2.18, 0.257], [-6.294, -2.18, 0.257], [-1.259, 2.18, 0.257], [-2.518, 4.361, 0.257], [-5.036, 4.361, 0.257], [-5.036, 0.0, 0.257], [-6.294, 2.18, 0.257], [-2.518, 0.0, 1.799], [-3.777, 2.18, 1.799], [-6.294, -2.18, 1.799], [-1.259, 2.18, 1.799], [-2.518, 4.361, 1.799], [-5.036, 4.361, 1.799], [-5.036, 0.0, 1.799], [-6.294, 2.18, 1.799], [-1.259, 0.727, 2.313], [-2.518, 2.907, 2.313], [-5.036, -1.454, 2.313], [-6.294, 0.727, 2.313], [-1.259, 5.088, 2.313], [-3.777, 5.088, 2.313], [-3.777, 0.727, 2.313], [-5.036, 2.907, 2.313], [-1.264, 0.73, 3.857], [-2.518, 2.899, 3.853], [-5.038, -1.452, 3.854], [-6.298, 0.721, 3.856], [-1.261, 5.084, 3.854], [-3.778, 5.087, 3.859], [-3.786, 0.724, 3.856], [-5.038, 2.905, 3.853], [-2.523, 1.448, 4.372], [-3.776, 3.627, 4.362], [-3.778, -0.726, 4.368], [-6.298, -0.73, 4.377], [-2.515, 5.818, 4.369], [-1.263, 3.627, 4.362], [-6.3, 3.635, 4.372], [-5.042, 1.45, 4.368], [-3.785, 3.628, 5.896], [-3.785, -0.723, 5.904], [-1.271, 3.629, 5.904], [-2.514, 5.815, 5.917], [-6.303, 3.638, 5.913], [-5.041, 1.447, 5.907], [-2.525, 1.45, 5.92], [-6.302, -0.727, 5.932], [-6.304, 2.168, 6.398], [-5.033, 4.371, 6.403], [-2.534, 4.354, 6.404], [-2.521, -0.003, 6.412], [-5.039, -0.003, 6.42], [-3.781, 2.177, 6.414], [-1.27, 2.18, 6.438], [-6.302, -2.175, 6.435], [-6.31, 2.175, 7.922], [-5.038, 4.372, 7.936], [-2.524, 4.367, 7.96], [-3.784, 2.196, 7.976], [-5.033, -0.022, 7.997], [-2.525, 0.01, 7.999], [-7.536, 4.352, 8.016], [-1.272, 2.189, 8.057], [-5.075, 2.928, 8.396], [-3.774, 5.078, 8.436], [-1.262, 5.061, 8.449], [-6.268, 0.726, 8.499], [-5.006, -1.467, 8.506], [-3.793, 0.743, 8.495], [-2.561, 2.934, 8.518], [-1.246, 0.72, 8.524], [-5.271, 3.026, 9.885], [-2.345, -0.34, 10.33], [-4.913, 1.047, 10.491], [-1.017, 4.806, 10.561], [-0.93, 2.022, 10.585], [-3.387, 3.53, 10.688], [-5.989, 4.894, 10.712], [-0.511, -0.013, 12.31], [-2.978, 1.416, 12.361], [-5.44, 2.804, 12.424], [-4.157, 5.191, 12.749], [-5.432, 0.052, 12.781], [-1.675, 3.686, 12.81], [-6.228, 4.498, 14.487], [-3.709, 3.055, 14.496], [-1.199, 1.591, 14.5], [-3.603, 0.327, 14.82], [-2.338, 5.417, 14.818], [-6.118, 1.778, 14.828], [-4.39, 4.781, 16.52], [-1.873, 3.32, 16.538], [-5.646, -0.318, 16.532], [-1.791, 0.564, 16.92], [-6.822, 3.478, 16.905], [-4.295, 2.008, 16.915], [-2.577, 5.019, 18.626], [-6.348, 1.384, 18.596], [-3.826, -0.083, 18.632], [-6.264, -1.344, 18.98], [-4.989, 3.723, 18.969], [-2.477, 2.266, 18.984]]}, "structure_relaxed_in_r2scan": {"lattice_angstrom": [[-1.259, 6.541, 0.0], [-6.294, -2.18, 0.0], [-0.421, -2.528, 32.018]], "species": ["Re", "Re", "Re", "Re", "Re", "Re", "Re", "Re", "Re", "Re", "Re", "Re", "C", "C", "C", "C", "C", "C", "C", "C", "C", "C", "C", "C", "C", "C", "C", "C", "C", "C", "C", "C", "C", "C", "C", "C", "C", "C", "C", "C", "C", "C", "C", "C", "C", "C", "C", "C", "C", "C", "C", "C", "C", "C", "C", "C", "C", "C", "C", "C", "C", "C", "C", "C", "C", "C", "C", "C", "C", "C", "C", "C", "C", "C", "C", "C", "C", "C", "C", "C", "C", "C", "C", "C", "C", "C", "C", "C", "C", "C", "C", "C", "C", "C", "C", "C", "C", "C", "C", "C", "C", "C", "C", "C", "C", "C", "C", "C", "C", "C", "C", "C", "C", "C", "C", "C", "C", "C", "C", "C", "C", "C", "C", "C", "C", "C", "C", "C", "C", "C", "C", "C", "C", "C", "C", "C", "C", "C", "C", "C", "C", "C", "C", "C", "C", "C", "Re", "Re", "Re", "Re", "Re", "Re", "Re", "Re", "Re", "Re", "Re", "Re", "Re", "Re", "Re", "Re", "Re", "Re", "Re", "Re", "Re", "Re", "Re", "Re", "Re", "Re", "Re", "Re", "Re", "Re"], "cartesian_positions_angstrom": [[-5.39, -0.975, -11.355], [-1.667, 2.634, -11.357], [-4.234, 4.105, -11.328], [-6.575, 2.816, -11.029], [-1.715, -0.052, -11.003], [-4.003, 1.309, -10.939], [-2.368, 4.346, -9.257], [-6.093, 0.722, -9.312], [-6.13, -1.965, -9.128], [-4.59, 3.093, -8.919], [-3.607, -0.737, -8.876], [-2.243, 1.525, -8.618], [-2.804, 5.94, -7.989], [-4.634, 1.29, -7.96], [-1.363, 3.407, -7.877], [-6.104, 3.839, -7.878], [-6.56, -0.549, -7.811], [-2.574, 5.835, -6.458], [-4.961, 1.409, -6.455], [-3.771, -0.737, -6.437], [-1.266, 3.615, -6.413], [-6.28, 3.67, -6.418], [-3.813, 3.607, -6.426], [-2.5, 1.467, -6.395], [-6.337, -0.689, -6.37], [-6.272, 2.173, -5.976], [-2.552, 4.359, -5.971], [-0.024, 0.005, -5.929], [-5.023, -0.017, -5.923], [-3.764, 2.183, -5.923], [-2.539, 0.014, -5.918], [-5.019, 4.365, -5.917], [-1.279, 2.19, -5.828], [-6.287, 2.177, -4.396], [-2.525, 4.364, -4.385], [-1.273, 6.537, -4.377], [-5.036, -0.009, -4.368], [-2.528, 0.003, -4.365], [-3.776, 2.182, -4.367], [-5.03, 4.363, -4.364], [-1.262, 2.185, -4.328], [-5.039, -1.46, -3.86], [-6.289, 0.731, -3.85], [-3.777, 5.091, -3.858], [-3.783, 0.728, -3.855], [-5.037, 2.906, -3.863], [-1.259, 5.085, -3.875], [-1.266, 0.722, -3.846], [-2.526, 2.91, -3.848], [-5.036, -1.454, -2.313], [-6.294, 0.727, -2.313], [-3.777, 5.088, -2.313], [-3.777, 0.727, -2.313], [-5.036, 2.907, -2.313], [-1.259, 5.088, -2.313], [-1.259, 0.727, -2.313], [-2.518, 2.907, -2.313], [-3.777, -0.727, -1.799], [-5.036, 1.454, -1.799], [-2.518, 5.814, -1.799], [-2.518, 1.454, -1.799], [-3.777, 3.634, -1.799], [-6.294, 3.634, -1.799], [-6.294, -0.727, -1.799], [-1.259, 3.634, -1.799], [-3.777, -0.727, -0.257], [-5.036, 1.454, -0.257], [-2.518, 5.814, -0.257], [-2.518, 1.454, -0.257], [-3.777, 3.634, -0.257], [-6.294, 3.634, -0.257], [-6.294, -0.727, -0.257], [-1.259, 3.634, -0.257], [-2.518, 0.0, 0.257], [-3.777, 2.18, 0.257], [-6.294, -2.18, 0.257], [-1.259, 2.18, 0.257], [-2.518, 4.361, 0.257], [-5.036, 4.361, 0.257], [-5.036, 0.0, 0.257], [-6.294, 2.18, 0.257], [-2.518, 0.0, 1.799], [-3.777, 2.18, 1.799], [-6.294, -2.18, 1.799], [-1.259, 2.18, 1.799], [-2.518, 4.361, 1.799], [-5.036, 4.361, 1.799], [-5.036, 0.0, 1.799], [-6.294, 2.18, 1.799], [-1.259, 0.727, 2.313], [-2.518, 2.907, 2.313], [-5.036, -1.454, 2.313], [-6.294, 0.727, 2.313], [-1.259, 5.088, 2.313], [-3.777, 5.088, 2.313], [-3.777, 0.727, 2.313], [-5.036, 2.907, 2.313], [-1.256, 0.725, 3.857], [-2.516, 2.905, 3.851], [-5.03, -1.457, 3.858], [-6.296, 0.728, 3.858], [-1.257, 5.089, 3.857], [-3.774, 5.089, 3.853], [-3.773, 0.727, 3.853], [-5.034, 2.908, 3.856], [-2.513, 1.453, 4.367], [-3.772, 3.634, 4.363], [-3.77, -0.723, 4.367], [-6.29, -0.729, 4.366], [-2.517, 5.814, 4.37], [-1.264, 3.633, 4.369], [-6.294, 3.633, 4.371], [-5.03, 1.452, 4.366], [-3.771, 3.633, 5.904], [-3.772, -0.726, 5.912], [-1.262, 3.629, 5.909], [-2.514, 5.815, 5.922], [-6.291, 3.636, 5.912], [-5.031, 1.452, 5.91], [-2.512, 1.453, 5.917], [-6.293, -0.728, 5.918], [-6.298, 2.17, 6.404], [-5.026, 4.366, 6.41], [-2.518, 4.356, 6.419], [-2.512, 0.006, 6.422], [-5.033, -0.003, 6.417], [-3.767, 2.178, 6.423], [-1.255, 2.179, 6.427], [-6.292, -2.176, 6.436], [-6.306, 2.174, 7.93], [-5.034, 4.376, 7.941], [-2.509, 4.359, 7.984], [-3.777, 2.18, 7.994], [-5.028, -0.025, 7.992], [-2.525, 0.007, 8.008], [-7.541, 4.358, 8.025], [-1.27, 2.179, 8.008], [-5.063, 2.931, 8.401], [-3.771, 5.076, 8.448], [-1.257, 5.078, 8.461], [-6.278, 0.719, 8.481], [-5.008, -1.466, 8.514], [-3.805, 0.733, 8.51], [-2.532, 2.911, 8.513], [-1.25, 0.728, 8.516], [-5.248, 2.988, 9.882], [-2.415, -0.384, 10.364], [-4.995, 1.019, 10.518], [-1.011, 4.72, 10.561], [-1.022, 2.032, 10.501], [-3.461, 3.53, 10.768], [-6.038, 4.841, 10.751], [-0.569, -0.004, 12.298], [-3.045, 1.41, 12.435], [-5.528, 2.779, 12.542], [-4.222, 5.187, 12.766], [-5.41, 0.057, 12.821], [-1.763, 3.732, 12.856], [-6.306, 4.5, 14.49], [-3.756, 3.037, 14.552], [-1.249, 1.56, 14.487], [-3.65, 0.347, 14.883], [-2.393, 5.429, 14.856], [-6.184, 1.759, 14.871], [-4.477, 4.74, 16.54], [-1.945, 3.26, 16.574], [-5.731, -0.381, 16.545], [-1.842, 0.571, 16.953], [-6.89, 3.483, 16.911], [-4.369, 2.013, 16.94], [-2.673, 4.948, 18.624], [-6.427, 1.308, 18.599], [-3.933, -0.131, 18.615], [-6.334, -1.407, 19.002], [-5.096, 3.697, 18.96], [-2.598, 2.226, 19.022]]}}], "run_times": ["structure search with the learned potential PET-MAD, 3 runs (93 to 204 atoms): 632 to 1,562 s each on 16 vCPUs (AMD EPYC).", "r²SCAN relaxation in our DFT code, 2 runs (176 to 204 atoms): 168 to 273 s each on 16 vCPUs (Intel Xeon).", "r²SCAN single point in our DFT code (204 atoms): 1,070 s on 16 vCPUs (Intel Xeon).", "r²SCAN single point in our DFT code (176 atoms): 199 s on 16 vCPUs (Intel Xeon)."]}